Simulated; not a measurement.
{"formula": "Pd2Al", "space_group": "Pnma", "property": "surface energy and work function", "of": {"face": "(0 0 1)", "termination": "Pd, with Al at 0.30 Å beneath it as cut"}, "method": {"name": "r²SCAN on a slab", "program": "dft", "known_error": "In our r²SCAN tests, work functions were 0.2 eV too low on average and up to 0.7 (37 faces of 16 crystals), and five elements' mean surface energies within 21% of measurement; compounds' are untested."}, "notes": ["The surface stress is rough: in our test on one face of a metal, it went from 0.8 to 1.9 N/m with the mesh and the thickness.", "The cut breaks 27.2 Pd–Al (2.55 to 2.60 Å) and 27.2 Pd–Pd (2.85 to 2.98 Å) bonds per nm², for the two new faces together.", "The slab is bare and stoichiometric. A learned potential (PET-OMat) chose its cut and starting positions, from which r²SCAN relaxed it. A reconstruction may have been missed, and no other thickness was tried."], "caution": "The crystal's structure or ground state is in some doubt; see the notes after the results.", "values": {"surface_energy_J_per_m2": 1.79, "work_function_eV": 4.48, "tensile_surface_stress_averaged_over_directions_N_per_m": 1.8, "outer_atoms_move_out_from_slab_middle_A": {"Pd": -0.13}}, "structure": {"cell": {"a": 5.422, "b": 4.067, "c": 7.801}, "sites": [["Pd", "4c", 0.0425, 0.25, 0.2114], ["Pd", "4c", 0.1647, 0.25, 0.5667], ["Al", "4c", 0.1949, 0.25, 0.895]], "relaxed_in": "r²SCAN", "starting_structure": "a calculated one from the Materials Project", "slab": {"atoms": 24, "thickness_A": 15.6, "surface_cell": {"a": 4.07, "b": 5.42, "gamma": 90.0}}}, "ground_state": {"method": "r²SCAN", "program": "dft", "energy_above_hull_meV_per_atom": 0, "magnetic_order": "none"}, "notes_on_the_results": {"notes": ["Another cut of this face gives 1.74 J/m².", "The remaining notes are on the crystal's structure and ground state.", "Learned potentials relaxed some other structures of this formula and put them higher, and DFT didn't calculate them, so one may still be lower."]}, "run_times": {"this_property": ["The learned potential PET-OMat, first guess at the structure, which DFT may not use (12 atoms): 14 s on 4 vCPUs (AMD EPYC).", "The learned potential PET-OMat, screening and relaxations of candidate slabs, 3 runs (at most 112 atoms): from 30 s (1 face) to 2.2 min (14 faces) on 16 vCPUs (AMD EPYC), summing to 3.6 min.", "r²SCAN relaxation in a fixed cell, 5 runs (cell with vacuum): from 34 s (24 atoms, 45 k-points, 4 steps) to 3.2 min (60 atoms, 20 k-points, 4 steps) on 16 vCPUs, summing to 6.7 min.", "r²SCAN single point, 8 runs: from 10 s (12 atoms, 1,260 k-points) to 85 s (60 atoms, 42 k-points, cell with vacuum) on 16 vCPUs, summing to 4.5 min.", "Together these used 4.0 vCPU-hours.", "These runs were for 5 cuts of its faces together."]}}